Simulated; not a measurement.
{"formula": "CuGa", "space_group": "Pnma", "property": "optical response and colour of a metal", "method": {"name": "r²SCAN", "program": "dft", "known_error": "In our tests on 21 metals, its reflectance near 633 nm missed the measured one by 4 percentage points in the median, but by 19 to 28 in copper, TiN and AuAl₂, and in an earlier test by 38 in VN."}, "notes": ["The spectrum is that of independent particles, without local fields or spin–orbit coupling. The free electrons' damping isn't calculated, but taken as 0.1 eV. The transitions between bands are smeared by 0.1 eV, and their lifetimes, which would smooth peaks and dips, are left out.", "A reflectance is a flat surface's at normal incidence, and the colour is that of its mirror reflection in daylight. They and ε are means over polarisations. The film is free-standing and has that mean ε, and the sunlight is AM1.5G. The sphere is far smaller than the wavelength, and a value for a range is a mean over photon energy.", "r²SCAN puts the filled d bands of Cu too high, so any transitions from them begin too low, in a true metal by some tenths of an eV.", "The lowest plasmon is taken as the first energy at which ε₁ rises through zero with an ε₂ under 2, or under 5 if that zero is sharp. The strongest peak of energy loss can lie far higher. Over 8 eV ε₁ often grazes zero, so the plasmon can be many eV wide, and another zero could have counted. Its energy hasn't been tested against measurement."], "structure": {"cell": {"a": 6.244, "b": 2.891, "c": 6.211}, "sites": [["Cu", "4c", 0.0082, 0.25, 0.1694], ["Ga", "4c", 0.1779, 0.25, 0.558]], "relaxed_in": "r²SCAN", "starting_structure": "a calculated one from the Open Quantum Materials Database"}, "values": {"unscreened_plasma_energy_of_free_electrons_eV": 6.41, "least_unscreened_plasma_energy_over_polarisations_eV": 5.61, "polarisation_of_plasmon_and_onset": "along a", "lowest_plasmon_eV": 14.71, "interband_onset_eV": null, "reflectance_percent": {"450 nm": 73, "550 nm": 70, "633 nm": 67, "650 nm": 67}, "permittivity_at_633_nm": {"ε1": -8.8, "ε2": 39}, "interband_ε2": {"0.5 eV": 49, "0.75 eV": 50, "1 eV": 41, "1.25 eV": 36, "1.5 eV": 32, "2 eV": 38, "3 eV": 16, "5 eV": 5.4}, "plasmonic_quality_−ε1/ε2_at_633_nm": 0.23, "colour_CIELAB": {"L*": 87, "a*": 0, "b*": -3, "C*": 3}, "sunlight_absorbed_by_an_opaque_piece_percent": 30, "daylight_through_a_10_nm_film_percent": 11, "width_of_hyperbolic_range_eV": 0.0, "absorption_of_a_small_sphere_in_water_um2_per_um3": {"400 to 700 nm": 7.8, "700 to 1350 nm": 3.7}, "mean_interband_ε2_from_800_to_2500_nm": 41}, "ground_state": {"method": "r²SCAN", "program": "dft", "energy_above_hull_meV_per_atom": 66, "magnetic_order": "none"}, "notes_on_the_results": {"notes": ["The free electrons' plasma energy is 6.41 eV (7.1 along a, 6.4 along b and 5.6 along c). The plasmon is given for light polarised along a, where the crystal conducts best. That polarisation's ε₁ first rises through zero at 1.38 eV, but with an ε₂ of 23 that is too damped to count as a plasmon. The lowest zero that is sharp, or has little loss, is the plasmon at 14.71 eV.", "Up to 8 eV, the mean ε₂ of the transitions between bands has a local peak of 42 at 1.8 eV. For light polarised along a, the ε₂ of the transitions between bands is already over 1 at 0.3 eV, the lowest energy that is looked at, so no onset is given. A clear window, in which it stays under 1 just above the plasmon, is looked for only where the plasmon lies under 5 eV.", "At 633 nm, by axis, ε is −13 + 52i along a, −21 + 36i along b and 7.5 + 30i along c. Depending on the polarisation, it reflects 72% along a, 74% along b and 57% along c, a contrast of 17 points.", "Between 0.5 and 5 eV, a small sphere of it in water absorbs with its most prominent peak at 1.40 eV, where its cross-section for each volume is 5.0 μm² per μm³ and ε is 1.6 + 23i for the polarisation that absorbs most. By 5 eV that cross-section has risen further, to 87. The sphere's plasmon needs ε₁ near −3.5 and a small ε₂.", "From 1.39 eV to 2.29 eV, ε₁ is negative for one polarisation and positive for another. But to count as hyperbolic it has to be larger in size than ε₂ in both, and no such range is 0.05 eV wide. Within that stretch it comes nearest at 1.46 eV, where ε is 8.7 + 25i along a, −15 + 47i along b and 1.2 + 24i along c.", "The remaining notes are on the crystal's structure and ground state.", "The crystal's relaxation began in space group P2_1/m with 8 atoms in the primitive cell, and ended within 0.03 Å of the higher symmetry of space group Pnma.", "The crystal lies 66 meV per atom above another structure of this formula, one from our own calculations in space group C2/m."]}, "run_times": {"this_property": ["r²SCAN single point with independent-particle optics (8 atoms, 500 k-points, 102 bands, k·p interpolation between the k-points): 3.7 min on 4 vCPUs (Intel Xeon)."]}}